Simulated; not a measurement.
{"formula": "CdGaSbSe", "space_group": "R3m", "property": "point defect", "of": {"defect": "Sb vacancy"}, "method": {"name": "HSE06 supercell at one k-point, with the atoms held where r²SCAN+rVV10 left them after a search in PBEsol, and corrected for its size", "program": "VASP 6.6.1, with our DFT code for the band gap and the permittivities, and pydefect 0.10.1 for the correction", "known_error": "Seven anion vacancies' levels were 0.5 eV from measured ones on average."}, "notes": ["Charges from +3 to −3 were calculated, in a supercell of 48 atoms whose images lie 11.4 Å apart. There, at one mean-value k-point, away from Γ, VASP relaxed 19 defect structures with PBEsol, and then, with r²SCAN+rVV10, the best at each charge that the defect held. A relaxation stops, often at its first step in the second functional, once it is predicted to gain under 4 meV more in the first or 8 meV in the second, and that gain is counted. One that runs out of steps may have up to 50 meV left. The size correction (after Kumagai and Oba) uses a static permittivity of 12.5 to 12.9 by axis.", "The remaining notes are on the crystal's structure and ground state.", "Without spin–orbit coupling, a narrow gap in r²SCAN+rVV10 of a compound of Sb, Te, Hg or Tl can be too wide as well as too narrow.", "With spin–orbit coupling a gap in r²SCAN+rVV10 is usually too narrow, so it needn't be nearer the real one than the gap without."], "caution": "Some of these results are doubtful; see the notes after them.", "values": {"host_band_gap_eV": 0.97, "stable_charges": [3, 1, -1, -3], "further_charges_may_be_stable": true, "transition_levels": [{"charges": "+3/+1", "above_valence_band_eV": 0.22, "below_conduction_band_eV": 0.74}, {"charges": "+1/-1", "above_valence_band_eV": 0.51, "below_conduction_band_eV": 0.46}, {"charges": "-1/-3", "above_valence_band_eV": 0.93, "below_conduction_band_eV": 0.04}]}, "structure": {"cell": {"a": 4.305, "c": 21.238}, "sites": [["Cd", "3a", 0, 0, 0], ["Ga", "3a", 0, 0, 0.4956], ["Sb", "3a", 0, 0, 0.8692], ["Se", "3a", 0, 0, 0.3799]], "relaxed_in": "r²SCAN+rVV10", "starting_structure": "a guess, made by putting other elements into a structure that a learned potential had relaxed, and scaling its cell"}, "ground_state": {"method": "r²SCAN+rVV10", "program": "our DFT code", "energy_above_hull_meV_per_atom": 13, "magnetic_order": "none"}, "notes_on_the_results": {"notes": ["VASP then ran HSE06 on seven of the defect's structures and on the perfect cell, with the atoms held. Those are the states that were stable in r²SCAN or might become so, and the hybrid hasn't tested any other charge. The valence-band top is the perfect cell's highest level, moved by r²SCAN's step from its k-point to the true top, and the gap of 1.0 eV is HSE06's by our DFT code. These values leave out spin–orbit coupling, which narrows the ground state's gap by 0.20 eV.", "As the Fermi level rises through the gap, the defect's charge goes from +3 to +1, then −1, then −3. (+3/+1) lies 0.22 eV above the valence-band top and 0.74 eV below the conduction-band bottom. It takes more than one electron at once (negative U), and there the charge +2 lies 0.28 eV higher. (+1/−1) lies 0.51 eV above the valence-band top and 0.46 eV below the conduction-band bottom. It takes more than one electron at once (negative U), and there the charge 0 lies 0.22 eV higher. (−1/−3) lies 0.93 eV above the valence-band top and 0.04 eV below the conduction-band bottom. It takes more than one electron at once (negative U), and there the charge −2 lies 0.22 eV higher.", "Counting from the valence-band top, the study from r²SCAN+rVV10's energies, in the same gap, has (+1/−1) at 0.31 eV; (−1/−3) at 0.74 eV.", "At a charge of +3, its 3 nearest Ga (at first 2.63 Å away) move about 0.55 Å outwards, and its nearest Cd (at first 2.78 Å away) moves about 0.75 Å outwards. At a charge of +1, its 3 nearest Ga (at first 2.63 Å away) move by up to 0.6 Å outwards and 0.5 Å inwards, and its nearest Cd (at first 2.78 Å away) moves about 0.75 Å outwards. At a charge of −1, one Ga atom nearby moves 1.3 Å towards the site, and then has 1 Se at 2.57 Å, 2 Ga at 2.71 Å and 2 Sb at 3.00 to 3.03 Å. At a charge of −3, one Ga atom nearby moves 2.7 Å, into the empty site, and then has 2 Ga at 2.44 Å and 1 Cd at 2.57 Å.", "That near the valence-band top, and at so high a charge, (+3/+1) may not lie in the gap at all, given the error of the correction for the cell's size. That near the conduction-band bottom, and at so high a charge, (−1/−3) may not lie in the gap at all, given the error of the correction for the cell's size.", "At a charge of −3 it has in effect become Ga on Sb's site beside a vacancy of Ga. No barrier to that change was calculated, so a plain vacancy may persist, with other levels. Only the nearest neighbours are listed, so longer bonds may be left out.", "The study in r²SCAN has these doubts, which the hybrid hasn't tested. With the Fermi level at the valence-band top, Se on Sb's site and a distant vacancy of Se together cost 0.9 eV less, so there this vacancy may turn into such a pair."]}, "run_times": {"this_property": ["Our DFT code, r²SCAN single point, 2 runs (4 atoms): 6 s (108 k-points) and 8 s (392 k-points) on 4 vCPUs (AMD EPYC).", "Our DFT code, r²SCAN single point with band energies, 4 runs (4 atoms, 196 k-points): from 7 s (bands at 21 k-points) to 24 s (bands at 150 k-points) on 4 vCPUs (AMD EPYC), summing to 47 s.", "Our DFT code, HSE06 single point with band energies (4 atoms, 196 k-points, bands at 3 k-points): 65 s on 16 vCPUs (AMD EPYC).", "Our DFT code, r²SCAN single point with band energies (4 atoms, 196 k-points, bands at 4 k-points): 8 s on 4 vCPUs (AMD EPYC).", "Our DFT code, r²SCAN DFPT Γ-point phonons, permittivity and Born charges with their ground state (4 atoms, 392 k-points, further k-points of its own for the field's response): 49 s on 16 vCPUs (AMD EPYC).", "pydefect, finite-size charge corrections, 28 runs: 2 to 3 s each on 4 vCPUs, summing to 68 s.", "Its runs, timed or not, include those on the perfect crystal, and the semilocal search for the defect's structures."]}}